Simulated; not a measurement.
{"subject": "Diffusion of one N adatom on bare rutile TiO₂(110)", "series": ["Adatoms on bare rutile TiO₂(110), in which the adatom changes", "N adatoms on bare faces of compounds and semiconductors, in which the substrate changes"], "substrate": "The cell has Ti₃₆H₁₂O₇₈ and one adatom, in 10.97 × 10.97 Å at 72°, and is 25.6 Å high. The slab was cut from the bulk crystal, with 3 trilayers, of which the lowest is held. Its back has split water, which stands in for the crystal below. Its lattice constants are r²SCAN+rVV10's. Binding on this face swings with the number of layers. On the bare slab, split water is bound about 0.1 eV (8%) more strongly than the mean for six and seven layers, and NH₃ within 2% of it. The slab's highest filled level lies in its lower half, about 0.3 eV inside the upper half's gap. The clean slab was relaxed in each semilocal method, also from one random shake, which found nothing lower by over 0.02 eV.", "method": {"r²SCAN+rVV10": "Plane-wave PAW in the DFT code, with a cutoff of 570 eV (the middle of a smooth one), 2 × 2 k-points centred on Γ, Gaussian smearing of 0.01 eV extrapolated to zero, and a dipole correction. Spin is collinear, with a free moment. Each site and saddle is converged to 0.03 eV/Å on DFT's own forces, and each saddle's DFT curvature along its path is negative or nearly zero, unless a doubt says otherwise. Forces had an SCF tolerance of 1e-6 eV an atom, which is looser than the default. Each energy had the default, and the program's search for lower electronic states.", "rev-vdW-DF2": "Converged in the same way in the same cell, with a cutoff of 510 eV. Its points began at r²SCAN+rVV10's, and it had no search of its own for other sites or paths.", "PBEsol": "Converged in the same way in the same cell, with a cutoff of 510 eV. Its points began at r²SCAN+rVV10's, and it had no search of its own for other sites or paths.", "HSE06+D3(BJ)": "Single points on r²SCAN+rVV10's structures, at 510 eV, with the search for lower electronic states. D3 has its published weights, under which its coefficients can jump along a path, so the barriers are HSE06's without it. Only each route's highest saddle was repeated.", "search": "The learned potential PET-MAD-S v1.6.0, corrected to this case's 264 r²SCAN+rVV10 points, proposed the structures. From 16 unlike places it found 20 sites and traced 49 paths between sites. Exchange with the surface's atoms isn't covered. Every energy here is DFT's, but which sites a saddle joins, and the stability of each point in other directions, rest on that corrected potential. Routes that stop at a minimum beneath the surface weren't sought.", "left_out": "The energies have no zero-point or thermal part, and no spin–orbit coupling. The cell is neutral, and the surface has no defects but those named."}, "known_errors": ["Against 87 measured barriers on flat faces, mostly of metals, r²SCAN+rVV10's median error is 26% (0.08 eV), more often too high than too low, which misses our mark of 20%. Between cases that share an adatom or a substrate and differ by over 0.1 eV, it has the right order in 169 of 186 pairs, with a mean error of 47% of the mean difference. The measurements have errors too, and those of different laboratories sometimes differ severalfold. Only 9 of them aren't on metals (Ge(001), Si(001), TiO2(110), graphene), and there the median error is 31% (0.09 eV), or 26% in PBEsol.", "Against 26 measured adsorption energies of metal atoms, nearly all on metals, r²SCAN+rVV10's median error is 26% (0.53 eV; always guessing the measured median gives 15%), and it binds too strongly in 21. That misses our mark of 10%.", "A harder search from other starts, begun on another potential, was made for 19 random cases of this sort (4 slower ones, on the less symmetric faces above all, had not ended, and may do worse). It changed 1 of 18 barriers by over 0.03 eV (+0.12 eV), and 3 more had a value in only one of the searches. Rearranged structures are only met by chance, and it met one over 0.1 eV below the usual search's lowest in 4 of those cases. In one its lowest site was 0.1 eV (3%) lower.", "Thicker or wider slabs of this sort weren't tried with an adatom."], "meanings": "An adsorption energy is from the clean slab and the free atom, and is negative where the atom binds. A barrier for hopping is the highest saddle on the lowest route that was found from the adatom's lowest site to a copy of it, less that site's energy. A structure counts as rearranged, and not as a site, if an atom of the slab has left its place, or if the adatom lies over 2 Å below where it would touch the slab from above (by covalent radii).", "energies_eV": {"adsorption energy": {"r²SCAN+rVV10": -1.509, "rev-vdW-DF2": -1.951, "PBEsol": -2.424, "HSE06+D3(BJ)": -1.541}}, "not_found": ["r²SCAN+rVV10 has no barrier for hopping in the easiest direction, as its search ended with no route whose site and highest saddle it had both matched to converged ones."], "agreement_between_methods": ["The adsorption energy spans 0.915 eV among these 4 methods, or 49% of their mean size.", "They agree on the sign of each energy that more than one of them gives."], "sites_and_saddles_in_r²SCAN+rVV10": {"lowest site": {"nearest_neighbours_A": "1 O at 1.24, 1 Ti at 1.90, 1 Ti at 2.09", "height_over_the_clean_slab's_outermost_atom_A": 0.22, "most_displaced_atom_of_the_slab": "O, by 1.24 Å, with its neighbours 1 N at 1.24, 1 Ti at 2.06 Å", "adatom's_Bader_charge_e": -0.33, "adatom's_Hirshfeld_moment_muB": 0.41, "cell's_moment_muB": 1.0, "highest_filled_and_lowest_empty_level_at_the_sampled_k_points_from_the_vacuum_eV": {"r²SCAN+rVV10": [-6.5, -5.32], "HSE06+D3(BJ)": [-7.14, -4.92]}, "atoms_around_the_adatom_A": "N 0.00 0.00 0.00; O 0.80 0.60 0.72; Ti -1.06 -0.78 -1.37; Ti 1.37 1.00 -1.21; O -2.21 0.87 -1.35; O 0.17 -2.38 -1.34; O 0.17 0.12 -2.75; O -2.26 -1.65 -0.25; O 2.52 -0.64 -1.27; O 0.16 2.59 -1.27; O 2.66 1.94 -0.20; Ti -1.76 2.74 -1.66; Ti 2.08 -2.50 -1.66; O -2.22 -1.64 -2.78; O 2.52 1.83 -2.73"}}, "clean_surface": {"band_edges_on_a_Γ_centred_2x2_mesh_from_the_vacuum_eV": {"r²SCAN+rVV10": [-7.53, -5.3], "HSE06+D3(BJ)": [-8.27, -4.88]}, "the_same_at_the_k_points_of_the_adatom's_runs,_which_can_miss_the_edges": {"r²SCAN+rVV10": [-7.53, -5.3], "HSE06+D3(BJ)": [-8.27, -4.88]}}, "free_atom": {"moment_muB": {"r²SCAN+rVV10": 3.0, "rev-vdW-DF2": 3.0, "PBEsol": 3.0, "HSE06+D3(BJ)": 3.0}}, "run_times": ["r²SCAN+rVV10 relaxation of a clean slab (126 atoms): 224 s on 16 vCPUs (AMD EPYC).", "search for sites and paths on the learned potential PET-MAD-S v1.6.0 (127 atoms): 4,309 s on 8 vCPUs (AMD EPYC).", "r²SCAN+rVV10 single points that steer the search in the DFT code, 34 runs (127 atoms): 176 to 1,109 s each on 16 vCPUs (AMD EPYC, Intel Xeon).", "search for sites and paths on the learned potential PET-MAD-S v1.6.0, corrected to the DFT points so far, 6 runs (127 atoms): 8,330 to 16,829 s each on 8 vCPUs (AMD EPYC, Intel Xeon).", "search for sites and paths on the learned potential PET-MAD-S v1.6.0, corrected to the DFT points so far (127 atoms): 21,971 s on 16 vCPUs (AMD EPYC).", "r²SCAN+rVV10 points that settle a minimum, and its search for lower states, in the DFT code, 6 runs (127 atoms): 677 to 2,608 s each on 16 vCPUs (AMD EPYC, Intel Xeon).", "r²SCAN+rVV10 points that settle a saddle, and its search for lower states, in the DFT code, 18 runs (127 atoms): 298 to 6,711 s each on 16 vCPUs (AMD EPYC, Intel Xeon).", "r²SCAN+rVV10 single point of a clean slab, with the search for lower states, in the DFT code (126 atoms): 165 s on 16 vCPUs (AMD EPYC).", "r²SCAN+rVV10 states of a free atom in the DFT code (1 atoms): 46 s on 8 vCPUs (AMD EPYC).", "r²SCAN+rVV10 single point of a clean slab, for its band edges, in the DFT code (126 atoms): 7 s on one H200.", "rev-vdW-DF2 relaxation of a clean slab, 2 runs (126 atoms): 96 to 122 s each on 16 vCPUs (AMD EPYC).", "rev-vdW-DF2 single point of a clean slab, with the search for lower states, in the DFT code (126 atoms): 96 s on 16 vCPUs (AMD EPYC).", "rev-vdW-DF2 states of a free atom in the DFT code (1 atoms): 34 s on 8 vCPUs (AMD EPYC).", "rev-vdW-DF2 points that settle a minimum, and its search for lower states, in the DFT code (127 atoms): 84 s on one H100.", "PBEsol relaxation of a clean slab, 2 runs (126 atoms): 41 to 105 s each on 16 vCPUs (AMD EPYC).", "PBEsol single point of a clean slab, with the search for lower states, in the DFT code (126 atoms): 71 s on 16 vCPUs (AMD EPYC).", "PBEsol states of a free atom in the DFT code (1 atoms): 15 s on 8 vCPUs (AMD EPYC).", "PBEsol points that settle a minimum, and its search for lower states, in the DFT code (127 atoms): 95 s on one H100.", "HSE06+D3(BJ) single point of a clean slab, with the search for lower states, in the DFT code (126 atoms): 57 s on one H200.", "HSE06+D3(BJ) states of a free atom in the DFT code (1 atoms): 25 s on 8 vCPUs (AMD EPYC).", "HSE06+D3(BJ) single point of a clean slab, for its band edges, in the DFT code (126 atoms): 9 s on one H200.", "HSE06+D3(BJ) single points, with the search for lower states, in the DFT code (127 atoms): 66 s on one H100."]}